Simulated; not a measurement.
{"material": "amorphous As₄₃Sb₁₈Se₃₉", "nominal_atomic_percent": {"As": 43.0, "Sb": 18.0, "Se": 39.0}, "how_its_cells_were_made": "A learned potential (a NEP) cooled 6 melts of about 100 atoms (starting temperature 1200 K) at 0.7 K/ps, under 0.3 GPa, and another, PET-MAD, annealed them. VASP, in r²SCAN+rVV10 without spin, then relaxed each glass's atoms and volume at 0 K. The melts were cooled under a load, which was chosen to bring six trial glasses near their measured densities. So fast a quench leaves more disorder than a real glass has, and the composition may really crystallise or unmix.", "cell": "Number 4 of 6. One cell's values scatter about the glass's.", "atoms_in_the_cell": {"As": 44, "Sb": 18, "Se": 40}, "structure": {"method": "A learned potential's quench, last relaxed in r²SCAN+rVV10 by our DFT code.", "cubic_cell_side_angstrom": 14.235, "positions_angstrom": {"As": [[11.02, 13.45, 7.17], [3.17, 8.53, 6.82], [2.28, 0.93, 11.04], [7.32, 7.7, 8.93], [13.27, 1.9, 9.88], [8.76, 11.6, 4.59], [6.34, 11.84, 5.19], [8.97, 8.58, 10.57], [3.3, 10.13, 4.13], [0.71, 9.06, 7.01], [9.15, 11.02, 10.16], [10.81, 2.38, 9.74], [11.59, 11.02, 6.94], [12.88, 14.21, 5.7], [5.76, 9.88, 3.81], [9.46, 13.84, 5.26], [0.33, 4.02, 9.69], [5.42, 2.03, 8.42], [10.52, 11.44, 12.26], [3.31, 6.43, 0.08], [6.01, 6.83, 11.96], [11.35, 14.05, 3.7], [8.72, 1.45, 2.25], [7.03, 6.28, 0.7], [12.43, 2.43, 6.13], [11.15, 8.19, 9.4], [7.08, 5.52, 10.17], [7.15, 1.33, 6.83], [8.81, 8.51, 5.28], [11.46, 2.36, 3.8], [8.75, 3.55, 1.08], [2.58, 3.04, 9.68], [0.01, 0.96, 12.03], [1.95, 14.08, 8.78], [8.81, 2.85, 12.9], [11.52, 10.65, 9.4], [3.07, 11.9, 5.84], [3.87, 10.65, 7.82], [13.49, 13.04, 10.98], [6.28, 10.38, 7.26], [6.29, 4.09, 1.64], [13.74, 14.01, 8.68], [9.23, 10.49, 6.72], [6.31, 8.36, 5.78]], "Sb": [[0.36, 7.62, 10.32], [7.4, 13.99, 10.5], [5.81, 0.94, 1.95], [8.04, 10.76, 0.73], [5.04, 8.62, 10.19], [10.51, 7.43, 1.27], [1.12, 5.27, 6.15], [9.19, 5.41, 11.92], [4.37, 3.26, 5.11], [1.56, 10.88, 12.8], [13.37, 13.07, 0.85], [2.75, 12.13, 2.33], [2.23, 2.54, 0.49], [4.85, 12.78, 13.26], [12.46, 4.4, 13.33], [12.01, 7.19, 5.44], [14.0, 9.19, 1.95], [0.08, 5.23, 2.65]], "Se": [[9.11, 2.88, 4.14], [3.1, 4.72, 1.79], [4.98, 13.12, 10.59], [0.63, 3.27, 4.6], [7.05, 2.33, 10.17], [5.79, 12.61, 2.02], [0.55, 4.38, 12.06], [11.22, 4.72, 10.41], [13.03, 5.67, 7.28], [10.28, 2.51, 7.42], [9.66, 6.61, 6.49], [9.45, 12.74, 14.0], [0.75, 11.28, 6.09], [11.76, 5.42, 3.52], [0.52, 9.96, 9.22], [3.16, 1.4, 2.62], [3.5, 7.09, 8.75], [9.37, 8.93, 13.65], [5.82, 0.98, 13.57], [5.12, 7.7, 1.05], [5.39, 4.2, 7.39], [0.06, 12.15, 3.05], [7.53, 13.44, 7.92], [1.01, 7.14, 4.34], [6.39, 4.51, 3.98], [13.93, 6.99, 0.56], [8.23, 7.2, 2.59], [4.46, 5.11, 12.61], [2.79, 10.09, 0.71], [1.89, 8.32, 12.26], [2.03, 1.96, 7.55], [12.3, 7.92, 11.56], [11.1, 2.15, 13.19], [13.37, 10.6, 13.89], [11.47, 9.38, 2.7], [1.42, 13.72, 14.07], [13.81, 2.84, 1.02], [6.52, 10.83, 12.84], [5.32, 0.81, 5.26], [11.18, 13.56, 11.24]]}}, "density": {"method": "The volume that VASP's r²SCAN+rVV10 gave after the learned potential's quench.", "known_error": "It was about 4% under the measured density in 32 chalcogenide glasses and films.", "g_per_cm3": 4.98}, "thermal_conductivity": {"method": "Calculated by the harmonic theory of Allen and Feldman, in r²SCAN+rVV10 without spin, by our plane-wave PAW DFT code. That relaxed the cell's atoms again at its volume, to 0.003 eV/Å, and found its force constants by perturbation theory, at 300 eV and Γ. They were interpolated to 4×4×4 wavevectors. The long-ranged forces of the Born charges are left out in this cell, where the filled and empty levels at that k-point, which may be a defect's, lie within 0.5 eV, and the levels there are smeared by 0.05 eV. A mode's diffusivity sums its couplings to the others by the heat flux, and we gave that sum's delta function a Gaussian's standard deviation of 0.37 meV, which is four spacings of the lower half of the modes. The modes have Bose–Einstein statistics, and the structure is frozen at every temperature. Anharmonicity, the long free paths of sound waves, any electrons' heat and a film's interfaces are left out.", "known_error": "It usually reads low, and it failed its check on changes. For about 35 chalcogenide glasses and films at room temperature, it gave a median of about 0.75 of the measured value, and 0.6 to 1.15 for eight in ten. Most bulk selenides read about 0.7, as did Ge₂Sb₂Te₅, the best-measured film, while one laboratory's films and two Te-rich glasses mostly read high. It followed the changes among bulk Ge–Ga–Se glasses, but among like tellurides it did worse than assuming none. Other temperatures are unchecked, and many such glasses soften or crystallise below 600 K.", "at_300_k_w_per_m_k": 0.159, "along_x_y_and_z_at_300_k_w_per_m_k": [0.168, 0.154, 0.154], "by_temperature_w_per_m_k": {"100 K": 0.145, "150 K": 0.153, "200 K": 0.156, "250 K": 0.158, "300 K": 0.159, "400 K": 0.16, "500 K": 0.16, "600 K": 0.161}}, "run_times": ["r²SCAN+rVV10 relaxation, perturbation theory and Allen–Feldman sums in our DFT code (102 atoms): 1,036 s on 16 vCPUs (AMD EPYC)."]}